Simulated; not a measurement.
{"formula": "InCrS3", "space_group": "Cmc2_1", "property": "electric field gradients and quadrupole couplings", "method": {"name": "r²SCAN+rVV10", "program": "dft", "known_error": "In our tests on 74 crystals, none a known magnet or with a U, 83 quadrupole couplings lay typically 10% from the measured ones, but small ones can be far off, and in four salts with nearly degenerate d orbitals Fe's Mössbauer splittings were mostly 1.6 to 3 times too large."}, "notes": ["The gradients are for atoms at rest. Vzz is the tensor's principal value of largest size. A coupling is the size of eQVzz/h, for the isotope's tabulated quadrupole moment Q (Stone, IAEA, INDC(NDS)-0833, 2021). A site's number counts its element's sites in the structure's order.", "Spin–orbit coupling is left out, which can move the gradients at and beside In. In our tests it moved some heavy elements' by next to nothing, and Bi's in Bi₂Se₃ by over half.", "The remaining notes are on the crystal's structure and ground state.", "Without a U, the gap in r²SCAN+rVV10 of a compound with moments on an open d shell can be several times too narrow.", "r²SCAN+rVV10 can choose the wrong magnetic order, or give one to a crystal that really has none."], "caution": "Some of these results are doubtful; see the notes after them.", "structure": {"cell": {"a": 3.737, "b": 17.846, "c": 6.153}, "sites": [["In", "4a", 0, 0.1178, 0], ["Cr", "4a", 0, 0.3276, 0.0499], ["S", "4a", 0, 0.1069, 0.3892], ["S", "4a", 0, 0.2337, 0.7544], ["S", "4a", 0, 0.435, 0.2948]], "relaxed_in": "r²SCAN+rVV10", "starting_structure": "a calculated one from the Alexandria database"}, "values": {"sites": {"In": {"Vzz_1e21_V_per_m2": 12.9, "asymmetry": 0.74, "Vzz_axis": "along b", "isotope": "115In", "quadrupole_coupling_size_MHz": 240, "highest_NQR_line_MHz": 38.2}, "Cr": {"Vzz_1e21_V_per_m2": 0.92, "asymmetry": 0.56, "isotope": "53Cr", "quadrupole_coupling_size_MHz": 3.32, "highest_NQR_line_MHz": 1.74}, "S1": {"Vzz_1e21_V_per_m2": -8.61, "asymmetry": 0.95, "isotope": "33S", "quadrupole_coupling_size_MHz": 14.4, "highest_NQR_line_MHz": 8.24}, "S2": {"Vzz_1e21_V_per_m2": 1.94, "asymmetry": 0.78, "isotope": "33S", "quadrupole_coupling_size_MHz": 3.25, "highest_NQR_line_MHz": 1.78}, "S3": {"Vzz_1e21_V_per_m2": -3.4, "asymmetry": 0.18, "isotope": "33S", "quadrupole_coupling_size_MHz": 5.71, "highest_NQR_line_MHz": 2.87}}}, "ground_state": {"method": "r²SCAN+rVV10", "program": "dft", "energy_above_hull_meV_per_atom": 69, "magnetic_order": "antiferromagnetic"}, "notes_on_the_results": {"notes": ["By Löwdin's projections, In's p orbital along the axis of Vzz holds 0.47 electrons, and the two across it 0.54 each on average. These counts move charge from anions to cations, so they compare only between sites with like neighbours, and to about 0.03 electron. In our tests an imbalance of under 0.2 electron followed the gradient poorly.", "The gradients are those of the magnetic state, whose order, uneven filling of the orbitals or slight distortion can give a site a gradient or an asymmetry that the structure's symmetry forbids. Where it makes a site's atoms differ, the largest is given. Vzz runs from +0.74 to +0.92 at Cr and from +1.69 to +1.94 at S2. An NQR line leaves out the hyperfine field of that order, which would split it.", "Where the asymmetry is near 1, Vzz's sign and axis say little."]}, "run_times": {"this_property": ["r²SCAN+rVV10 single point with electric field gradients (20 atoms, 120 k-points, spin-polarised): 56 s on 16 vCPUs (AMD EPYC).", "r²SCAN+rVV10 single point (20 atoms, 120 k-points, spin-polarised): 56 s on 16 vCPUs (AMD EPYC).", "Together these used 30 vCPU-minutes."]}}